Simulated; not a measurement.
{"formula": "Ti2CrIr2AuAl2", "space_group": "P-4m2", "property": "electric field gradients and quadrupole couplings", "method": {"name": "r²SCAN", "program": "dft", "known_error": "These runs use the DFT code's usual PAW data, as the ground state did."}, "notes": ["The gradients are for atoms at rest. Vzz is the tensor's principal value of largest size. A coupling is the size of eQVzz/h, for the isotope's tabulated quadrupole moment Q (Stone, IAEA, INDC(NDS)-0833, 2021). A site's number counts its element's sites in the structure's order.", "Spin–orbit coupling is left out, which can move the gradients at and beside Ir and Au. In our tests it moved some heavy elements' by next to nothing, and Bi's in Bi₂Se₃ by over half.", "The gradients are those of the magnetic state, whose order, uneven filling of the orbitals or slight distortion can give a site a gradient or an asymmetry that the structure's symmetry forbids. Where it makes a site's atoms differ, the largest is given. An NQR line leaves out the hyperfine field of that order, which would split it.", "The remaining notes are on the crystal's structure and ground state.", "r²SCAN puts the magnetic metals Cr, Fe and Co too low in energy beside many of their compounds, so one that has been made can seem unstable, most of all where that element is among its competing phases.", "r²SCAN can give a metal moments that are too large, or that the real one lacks, and can choose the wrong order."], "caution": "The crystal's structure or ground state is in some doubt; see the notes after the results.", "structure": {"cell": {"a": 4.326, "c": 6.212}, "sites": [["Ti", "2g", 0, 0.5, 0.2372], ["Cr", "1a", 0, 0, 0], ["Ir", "1b", 0.5, 0.5, 0], ["Ir", "1d", 0, 0, 0.5], ["Au", "1c", 0.5, 0.5, 0.5], ["Al", "2g", 0, 0.5, 0.7551]], "relaxed_in": "r²SCAN", "starting_structure": "a calculated one from the Open Quantum Materials Database"}, "values": {"sites": {"Ti": {"Vzz_1e21_V_per_m2": -0.36, "asymmetry": 0.25, "isotope": "49Ti", "quadrupole_coupling_size_MHz": 2.14, "highest_NQR_line_MHz": 0.456}, "Cr": {"Vzz_1e21_V_per_m2": 0.63, "asymmetry": 0.0, "isotope": "53Cr", "quadrupole_coupling_size_MHz": 2.29, "highest_NQR_line_MHz": 1.15}, "Ir1": {"Vzz_1e21_V_per_m2": 15.2, "asymmetry": 0.0, "isotope": "191Ir", "quadrupole_coupling_size_MHz": 300, "highest_NQR_line_MHz": 150}, "Ir2": {"Vzz_1e21_V_per_m2": -12.8, "asymmetry": 0.0, "isotope": "191Ir", "quadrupole_coupling_size_MHz": 253, "highest_NQR_line_MHz": 126}, "Au": {"Vzz_1e21_V_per_m2": 2.66, "asymmetry": 0.0, "Vzz_axis": "along c", "isotope": "197Au", "quadrupole_coupling_size_MHz": 35.1, "highest_NQR_line_MHz": 17.6}, "Al": {"Vzz_1e21_V_per_m2": -0.8, "asymmetry": 0.52, "isotope": "27Al", "quadrupole_coupling_size_MHz": 2.82, "highest_NQR_line_MHz": 0.806}}}, "ground_state": {"method": "r²SCAN", "program": "dft", "energy_above_hull_meV_per_atom": 74, "magnetic_order": "ferromagnetic", "kind_of_order_is_decided_in_this_method": false}, "notes_on_the_results": {"notes": ["By Löwdin's projections in the DFT code, Au's d orbitals hold 9.57 electrons, and dxy + dx²−y² − (dxz + dyz)/2 − dz² is 0.00, with z along the axis of Vzz. These counts move charge from anions to cations, so they compare only between sites with like neighbours, and to about 0.03 electron. A positive imbalance makes Vzz more positive, but uneven p orbitals, which aren't counted, often outweigh it.", "The gradient at Au is less sure than the known error says. Those of linear gold(I) were 11 to 38% too small, and those of square-planar gold(III) up to 1.9 mm/s off, most of all where the measured one is near zero.", "The gradient at Ir1 and Ir2 is less sure than the known error says.", "At Ti, Cr, Ir1, Ir2 and Al, a coarser mesh of k-points may change the gradient by up to a quarter, or by 0.04 × 10²¹ V/m² where it is small.", "The remaining notes are on the crystal's structure and ground state.", "The magnetic order is undecided, since the lowest states are too close to rank with confidence."]}, "run_times": {"this_property": ["r²SCAN single point with electric field gradients (8 atoms, 3,388 k-points, spin-polarised): 9.9 min on 4 vCPUs (Intel Xeon).", "r²SCAN single point with electric field gradients on a coarser k-mesh as a check (8 atoms, 1,620 k-points, spin-polarised): 4.2 min on 4 vCPUs (Intel Xeon).", "r²SCAN single point (8 atoms, 784 k-points, spin-polarised): 98 s on 4 vCPUs (AMD EPYC).", "Together these used 63 vCPU-minutes."]}}